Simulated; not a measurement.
{"formula": "Rb5GdO4", "space_group": "Pmmn", "property": "refractive index and optical absorption", "method": {"name": "r²SCAN+rVV10 by independent particles, moved to HSE06's gap, without excitons, local fields, phonons or spin–orbit coupling", "program": "dft", "known_error": "We have no test on magnets, and in our tests on 54 other crystals with direct gaps over 1.2 eV, it missed the refractive index measured below the gap by 3% on average."}, "notes": ["In a magnet one shift for all transitions is crude, and those within an ion's own shell, which colour many such crystals, are missing. r²SCAN+rVV10 misplaces the f levels of Gd, so the transitions from or to them are unreliable.", "The onsets share the error of HSE06's gap. In our tests on 150 semiconductors to which it gave 1 to 4 eV, HSE06 missed the measured gap by 0.3 eV on average, and was up to about 1 eV too narrow in ionic ones.", "The remaining notes are on the crystal's structure and ground state.", "The gap in r²SCAN+rVV10 is typically 20 to 30% too narrow, by our tests.", "r²SCAN+rVV10 can choose the wrong magnetic order, or give one to a crystal that really has none."], "caution": "The crystal's structure or ground state is in some doubt; see the notes after the results.", "values": {"refractive_index_at_long_wavelengths": 1.71, "electronic_permittivity": 2.93, "refractive_index_at_589_nm": 1.75, "refractive_index_at_589_nm_by_polarisation": {"along a": 1.76, "along b": 1.76, "along c": 1.73}, "birefringence_at_long_wavelengths": 0.022, "birefringence_at_589_nm": 0.026, "abbe_number": 25, "onset_of_direct_absorption_at_1_per_μm_eV": 3.99, "onset_above_band_gap_eV": 0.95, "onset_of_direct_absorption_at_10_per_μm_eV": 4.59, "direct_absorption_at_589_nm_per_μm": 0, "efficiency_of_an_ideal_solar_cell_0.5_μm_thick_by_direct_absorption_percent": 0.4}, "structure": {"origin_choice": 2, "cell": {"a": 8.462, "b": 8.958, "c": 6.551}, "sites": [["Rb", "2a", 0.25, 0.25, 0.1667], ["Rb", "8g", 0.0148, 0.5609, 0.2599], ["Gd", "2b", 0.25, 0.75, 0.7848], ["O", "4e", 0.25, 0.5429, 0.9642], ["O", "4f", 0.5302, 0.25, 0.3901]], "relaxed_in": "r²SCAN+rVV10", "starting_structure": "a guess, made by putting other elements into another crystal's structure, and relaxing or resizing it with learned potentials"}, "ground_state": {"method": "r²SCAN+rVV10", "program": "dft", "energy_above_hull_meV_per_atom": 22, "magnetic_order": "ferromagnetic", "kind_of_order_is_decided_in_this_method": false}, "notes_on_the_results": {"notes": ["Every transition is moved up by 1.05 eV, which makes the least direct gap 3.04 eV, as in HSE06. That is also its band gap.", "The transition across r²SCAN+rVV10's least direct gap, at Γ, is forbidden or nearly so: its Kane energy 2|p|²/m is under 0.01 eV. The first transition at that point whose mean Kane energy is 1 eV or more lies 0.96 eV higher.", "Direct absorption that is under 1 per μm, but can still matter in a thick piece, begins at the least direct gap of 3.04 eV.", "The polarisations' onsets lie close together: their spread, from where one reaches 1 per μm to where all do, is 0.05 eV.", "Up to 10 eV, the mean ε₂, smoothed by 0.1 eV, has peaks of 2.9 at 6.3 eV and 2.2 at 8.5 eV.", "Sunlight (AM1.5G) offers 1.7 mA/cm² above the band gap of 3.04 eV, of which a film 500 nm thick on a mirror, with no reflection at its front, absorbs 0.2. With only the radiative loss of a perfect absorber with that gap, a film's efficiency would be 0.4%.", "The remaining notes are on the crystal's structure and ground state.", "The magnetic order is undecided, since the lowest states are too close to rank with confidence."]}, "run_times": {"this_property": ["HSE06 single point with band energies (20 atoms, 16 k-points, bands at 1 k-point, spin-polarised): 73 s on 16 vCPUs (Intel Xeon).", "r²SCAN+rVV10 single point with independent-particle optics (20 atoms, 72 k-points, 36-point k-mesh for the optics, 209 bands, k·p interpolation between the k-points, spin-polarised): 37 s on 16 vCPUs (AMD EPYC).", "r²SCAN+rVV10 single point with independent-particle optics (20 atoms, 72 k-points, 1 k-point for the optics, 59 empty bands, spin-polarised): 71 s on 16 vCPUs (Intel Xeon).", "Together these used 48 vCPU-minutes."]}}